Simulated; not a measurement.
{"formula": "MgTi5Pt6", "space_group": "Immm", "property": "plasma frequency and Fermi velocity", "method": {"name": "r²SCAN", "program": "The DFT code and BoltzTraP2 26.3.1", "known_error": "In our tests on 28 metals, its plasma frequencies missed the measured ones by 13% in the median and were mostly too high, most of all in the magnets Fe and FeSn, at 1.7 and 2.6 times the measured."}, "notes": ["BoltzTraP2 interpolated the bands from 12705 irreducible k-points. The sums over the Fermi surface are at 300 K, without spin–orbit coupling. The plasma frequency is Drude's, unscreened. All electrons are taken to have one mean free path λ, which isn't calculated. Correlations that make electrons heavier are left out.", "These are the figures of the magnetic order that is given, and can change much with that order.", "The remaining notes are on the crystal's structure and ground state.", "r²SCAN can give a metal moments that are too large, or that the real one lacks, and can choose the wrong order."], "structure": {"cell": {"a": 4.029, "b": 7.603, "c": 12.079}, "sites": [["Mg", "2a", 0, 0, 0], ["Ti", "2d", 0.5, 0, 0.5], ["Ti", "4i", 0, 0, 0.3364], ["Ti", "4j", 0.5, 0, 0.1739], ["Pt", "4h", 0, 0.2532, 0.5], ["Pt", "8l", 0, 0.2487, 0.1677]], "relaxed_in": "r²SCAN", "starting_structure": "a calculated one from the Alexandria database"}, "values": {"plasma_frequency_eV": 3.09, "rms_fermi_velocity_1e5_m_per_s": 3.0, "resistivity_times_mean_free_path_1e-16_ohm_m2": 18.0, "lowest_plasma_frequency_eV": 2.82, "highest_plasma_frequency_eV": 3.5, "resistivity_times_mean_free_path_along_best_axis_1e-16_ohm_m2": 12.5, "resistivity_times_mean_free_path_along_worst_axis_1e-16_ohm_m2": 26.2}, "ground_state": {"method": "r²SCAN", "program": "dft", "energy_above_hull_meV_per_atom": 42, "magnetic_order": "antiferromagnetic"}, "notes_on_the_results": {"notes": ["The plasma frequency is 3.50 eV along a, 2.90 along b and 2.82 along c, with a root mean square of 3.09. On their own k-mesh, these sums have 0.63 states per eV and atom at the Fermi level.", "The resistivity times λ is 12.5 × 10⁻¹⁶ Ω m² along a, 20.6 along b and 26.2 along c, with a harmonic mean of 18.0."]}, "run_times": {"this_property": ["r²SCAN single point with band energies, 84 runs (24 atoms, 270 k-points, spin-polarised): from 66 s (bands at 48 k-points) to 7.3 min (bands at 289 k-points) on 16 vCPUs, summing to 3.5 h.", "BoltzTraP2, band interpolation and Boltzmann transport, 5 runs (24 atoms): from 5 s (28 bands, 48 irreducible k-points) to 29 s (32 bands, 1,734 irreducible k-points) on 4 vCPUs (Intel Xeon), summing to 66 s.", "BoltzTraP2, band interpolation and Boltzmann transport, 2 runs (24 atoms, 32 bands): 80 s (4,600 irreducible k-points) and 10 min (12,705 irreducible k-points) on 32 vCPUs (Intel Xeon).", "Together these used 63 vCPU-hours."]}}